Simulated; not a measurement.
{"formula": "Rh2AgSn2", "space_group": "P4/mbm", "property": "orbital make-up of the electronic states", "method": {"name": "r²SCAN, with Löwdin's projections of the states", "program": "our DFT code", "known_error": "In our tests on 61 crystals, our DFT code and VASP agreed within 0.05 eV on a centre and 1 point on a share nine times in ten, but another choice of orbitals often changes a share by 10 to 60% of itself, and typically moves a centre by 0.1 eV, or by 0.3 for an early metal's d and 0.7 for a metal's p."}, "notes": ["Our DFT code projects the states on free atoms' orbitals, made orthogonal by Löwdin's method, and our own script averages over energy, so counts and shares are approximate.", "A shell's centre is the mean energy of the middle 80% of its filled states, over all its element's atoms, and its marks are the means around their 10% and 90% points. Its count includes its share of the bonds, so a formally empty shell has one too.", "Energies are from the Fermi level, and states are counted down to −12 eV, or −17 for Sn 5s and Sn 5p. A shell may have gaps between its marks, so its centre is a mean and needn't be a level. Weight in a distant band can pull a mark far out, and the centre too.", "Densities of states are of both spins, and are converged to about 5%, except beside narrow peaks and in dips. Those at the Fermi level are averaged over about 0.1 eV, so beside a steep edge they take in its tail.", "The rest of the states lies in shells that aren't named, such as most elements' outer s, or in no orbital, as between the atoms. Most metals' empty p shells aren't projected on, so their neighbours' counts and shares take in part of that weight.", "These states are calculated without spin–orbit coupling, which would split Sn 5p."], "values": {"filled_shells": {"Rh 4d": {"electrons_per_atom": 8.5, "centre_eV": -2.82, "lower_mark_eV": -5.1, "upper_mark_eV": -1.4}, "Ag 4d": {"electrons_per_atom": 9.8, "centre_eV": -4.88, "lower_mark_eV": -5.6, "upper_mark_eV": -3.4}, "Sn 5s": {"electrons_per_atom": 1.3, "centre_eV": -8.57, "lower_mark_eV": -10.5, "upper_mark_eV": -4.3}, "Sn 5p": {"electrons_per_atom": 2.7, "centre_eV": -4.11, "lower_mark_eV": -7.5, "upper_mark_eV": -1.1}}, "states_at_the_fermi_level_per_eV_per_atom": 0.32, "mean_states_per_eV_per_atom_in_ranges_from_the_fermi_level": {"−1.5 to 0 eV": 0.38, "−0.3 to 0 eV": 0.29, "0 to 0.3 eV": 0.44, "0 to 1.5 eV": 0.36}, "shares_at_the_fermi_level_percent": {"Rh 4d": 57, "Sn 5p": 25, "Sn 5s": 3, "Ag 4d": 2, "the rest": 12}, "states_at_the_fermi_level_per_eV_per_atom_of_its_element": {"Rh 4d": 0.46, "Ag 4d": 0.033, "Sn 5s": 0.027, "Sn 5p": 0.2}}, "structure": {"cell": {"a": 7.568, "c": 3.081}, "sites": [["Rh", "4g", 0.1402, 0.6402, 0], ["Ag", "2a", 0, 0, 0], ["Sn", "4h", 0.3428, 0.8428, 0.5]], "relaxed_in": "r²SCAN", "starting_structure": "a calculated one from the Alexandria database"}, "ground_state": {"method": "r²SCAN", "program": "our DFT code", "energy_above_hull_meV_per_atom": 67, "magnetic_order": "none"}, "notes_on_the_results": {"notes": ["Within 1.5 eV of the Fermi level the density of states, per eV and atom and averaged over about 0.1 eV, is highest (0.73) at the lower end of that range. Within 1.5 eV of the Fermi level it is lowest (0.24) at +0.50 eV."]}, "run_times": {"this_property": ["Our DFT code, r²SCAN single point with density of states (10 atoms, 300 k-points, 1,701-point k-mesh for the density of states): 17 s on 16 vCPUs (AMD EPYC)."]}}